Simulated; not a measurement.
{"formula": "Al3BC3", "space_group": "P6_3cm", "property": "point defect", "of": {"defect": "Al vacancy", "site": ["Al", "6c", 0.3474, 0, 0.8894]}, "method": {"name": "r²SCAN supercell at one k-point, searched from several starting structures in PBEsol, corrected for its size, and set against HSE06's band edges", "program": "VASP 6.6.1, with our DFT code for the band edges and the permittivity, and pydefect 0.10.1 for the correction"}, "notes": ["At a charge of −1 or above, the vacancy's holes can bond the anions around it in many ways. So further starting structures brought those anions together, or moved one towards the empty site. The most promising new structures, if any, were also relaxed in r²SCAN, and count where it finds them clearly lower. A still lower one isn't ruled out.", "The remaining notes are on the crystal's structure and ground state.", "The gap in r²SCAN is typically 20 to 30% too narrow, by our tests."], "caution": "Some of these results are doubtful; see the notes after them.", "structure": {"cell": {"a": 5.901, "c": 15.854}, "sites": [["Al", "2a", 0, 0, 0], ["Al", "4b", "1/3", "2/3", 0.0288], ["Al", "6c", 0.3201, 0, 0.1442], ["Al", "6c", 0.3474, 0, 0.8894], ["B", "2a", 0, 0, 0.2767], ["B", "4b", "1/3", "2/3", 0.2608], ["C", "2a", 0, 0, 0.186], ["C", "2a", 0, 0, 0.3665], ["C", "4b", "1/3", "2/3", 0.1702], ["C", "4b", "1/3", "2/3", 0.3512], ["C", "6c", 0.3331, 0, 0.0169]], "relaxed_in": "r²SCAN", "starting_structure": "a calculated one from the Alexandria database"}, "values": {"host_band_gap_eV": 2.58, "stable_charges": [3, -1, -2, -3], "further_charges_may_be_stable": true, "transition_levels": [{"charges": "+3/-1", "above_valence_band_eV": 0.68, "below_conduction_band_eV": 1.9}, {"charges": "-1/-2", "above_valence_band_eV": 1.14, "below_conduction_band_eV": 1.43}, {"charges": "-2/-3", "above_valence_band_eV": 1.59, "below_conduction_band_eV": 0.99}], "formation_energy_with_fermi_level_at_valence_band_top_eV": {"+3": 3.75, "+2": 4.54, "+1": 6.0, "-1": 6.46, "-2": 7.6, "-3": 9.19}, "formation_energy_with_fermi_level_in_mid_gap_eV": 5.02, "growth_for_these_energies": {"favours_the_defect": "most", "chemical_potentials_from_elements_at_0_K_eV": {"Al": -0.46}, "in_equilibrium_with": ["elemental C", "solid B₄C from the Materials Project"]}, "opposite_growth": {"chemical_potentials_from_elements_at_0_K_eV": {"Al": -0.18}, "in_equilibrium_with": ["solid Al₄C₃ from the Materials Project", "solid Al₃BC from our own calculations"], "adds_to_formation_energy_eV": 0.28}, "unpaired_electrons": {"+3": 0, "-1": 2, "-2": 1, "-3": 0}, "capture_of_a_carrier": {"charge_before": -1, "captures": "electron", "zero_phonon_line_eV": 1.43, "relaxation_energy_eV": 0.32, "mean_phonon_energy_meV": 88, "huang_rhys_factor": 3.6, "classical_barrier_to_nonradiative_capture_eV": 0.97, "emission_peak_if_radiative_eV": 1.11, "emission_width_at_300_K_eV": 0.41}}, "ground_state": {"method": "r²SCAN", "program": "our DFT code", "energy_above_hull_meV_per_atom": 0, "magnetic_order": "none"}, "notes_on_the_results": {"notes": ["Charges from +3 to −3 were calculated, in a supercell of 126 atoms whose images lie 10.2 Å apart. There, at one mean-value k-point, away from Γ, VASP relaxed 46 defect structures with PBEsol, and then, with r²SCAN, the best at each charge that the defect held. A relaxation stops, often at its first step in the second functional, once it is predicted to gain under 4 meV more in the first or 8 meV in the second, and that gain is counted. One that runs out of steps may have up to 50 meV left. The size correction (after Kumagai and Oba) uses a static permittivity of 8.8 to 16.7 by axis. Of three sites it is on the one that is lowest at a charge of −3, by 1.38 and 1.55 eV in PBEsol. Its other charges were started only there, and on another site its levels may differ. Of the four sites that Al has, only three were calculated.", "Aligned by the mean electrostatic potential, HSE06's valence-band top lies 0.43 eV below r²SCAN's, and its conduction-band bottom 0.04 eV above r²SCAN's, whose gap is 2.10 eV with the supercell's settings. Unless it is said below, a deep level stays put while those edges move, so its depth changes by that edge's shift.", "The level (+3/−1) takes more than one electron at once (negative U), and there the charge +2 lies 0.11 eV higher, +1 lies 0.89 eV higher and 0 lies 0.08 eV higher.", "At a charge of −3, its 4 nearest C (at first 2.02 to 2.08 Å away) move about 0.15 Å outwards. At a charge of −2, with one unpaired electron and 30% of the atoms' spin on one C, its 4 nearest C (at first 2.02 to 2.08 Å away) move about 0.15 Å outwards. At a charge of −1, with two unpaired electrons and 59% of the atoms' spin on four C, its 4 nearest C (at first 2.02 to 2.08 Å away) move about 0.15 Å outwards. At a charge of +3, one C atom nearby moves 2.7 Å, into the empty site, and then has 3 C at 1.51 Å.", "At a charge of −1 the defect can capture an electron from the conduction-band bottom, which frees 1.43 eV. The atoms then move, by 1.1 amu^½ Å in mass-weighted distance, and give 0.32 eV to phonons, so the emission peaks at 1.11 eV. Of that relaxation, 0.11 eV is the correction for the cell's size, mostly for the ions' polarisation beyond it. The motion and its forces are only those within the cell. By the forces that set off that motion, the phonons' mean energy is 88 meV, and so the Huang–Rhys factor is 3.6. That makes the band 0.39 eV wide at half its height in the cold, and 0.41 eV at 300 K. The two states' parabolas cross 0.97 eV up, which is the classical barrier to capture without light. Any error in HSE06's gap passes into these energies. Stiff modes rule the phonons' mean energy, so the Huang–Rhys factor is a lower bound. In our tests in GaN, this method's emission peaks were 0.15 to 0.9 eV too low.", "With the Fermi level at the valence-band top, B on Al's site and a distant vacancy of B together cost 0.7 eV less, so there this vacancy may turn into such a pair.", "These numbers aren't settled, and are only for information. With the Fermi level at the valence-band top, the formation energy came out at 5.86 eV at a charge of 0.", "The size correction reaches 1.9 eV, so the energy at a charge of −3 is less sure. Each charge's spin was chosen at a k-point that splits degenerate levels, and in PBEsol unless another came close there, so a higher one may be the true one. At a charge of +3 it has in effect become C on Al's site beside a vacancy of C. No barrier to that change was calculated, so a plain vacancy may persist, with other levels. Only the nearest neighbours are listed, so longer bonds may be left out. HSE06 often makes so wide a gap too narrow, by a few tenths of an eV or, in the widest, by over 2 eV, so levels may lie further from one edge or both than is given, and one just inside the true gap may be missed. The edges' error also passes into the formation energies of charged states, and of those with a shallow or localised carrier."], "on_the_method": {"known_error": "This sort of defect wasn't checked systematically, but donors' levels deeper than 0.1 eV were 0.4 eV from measured ones on average, and anion vacancies' 0.6 eV; formation energies were 0.5 eV off for Schottky and Frenkel pairs, nearly all in halides, and a like calculation of neutral oxygen vacancies was 0.8 eV off."}}, "run_times": {"this_property": ["Our DFT code, r²SCAN single point (42 atoms, 32 k-points): 20 s on 4 vCPUs (Intel Xeon).", "Our DFT code, HSE06 single point with band energies (42 atoms, 32 k-points, bands at 1 k-point): 2.8 min on 16 vCPUs (Intel Xeon).", "Our DFT code, r²SCAN single point with band energies (42 atoms, 50 k-points, bands at 4 k-points): 18 s on 16 vCPUs (Intel Xeon).", "Our DFT code, r²SCAN DFPT Γ-point phonons, permittivity and Born charges with their ground state (42 atoms, 50 k-points, further k-points of its own for the field's response): 4.0 min on 16 vCPUs (Intel Xeon).", "pydefect, finite-size charge corrections, 62 runs: 2 to 11 s each on 4 vCPUs, summing to 3.1 min.", "Its runs, timed or not, include those on the perfect crystal, and any on an element, but not those behind its hull of competing phases."]}}